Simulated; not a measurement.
{"material": "amorphous In₂O₃", "defect": "Ni in place of In", "method": "These results are calculated by density functional theory, in the hybrid HSE06 unless a key names another functional. The film is modelled by 6 periodic cells, with no surface, which were chosen from 8 for a low energy and a wide gap. First the learned potential PET-MAD-S 1.6 quenched them from the melt at about 60 K/ps, with springs to keep hot anions from pairing. r²SCAN then aged each by keeping whichever of over 100 local disturbances lowered it, and r²SCAN+rVV10 relaxed it to zero stress. Plain r²SCAN then relaxed its atoms once more. Each site is a random In atom of a cell. The film only relaxes about the defect, and isn't melted or annealed with it, so an impurity that was there during growth may be bonded otherwise. Our plane-wave PAW DFT code relaxed each charge at fixed volume and spin, first in r²SCAN (500 eV) from distorted starts and from the neighbouring charges' structures, and then in HSE06 (450 eV) from the best of those, at the k-point (¼, ¼, ¼), with Γ too for the band edges. Spin–orbit coupling and zero-point motion are left out. Charged cells have Kumagai and Oba's correction, and vertical levels that of Gake et al., both in our own code, with the film's dielectric constants from perturbation theory in r²SCAN, at Γ in one to three of its cells.", "known_error": "In our tests, mostly on vacancies, H and main-group guests in oxides and nitrides, a site's thermodynamic level in HSE06 moved by 0.05 eV in VASP at the same structures (root mean square), by 0.2 in a cell four times as large, and by 0.2 with 60% more starts, which moved a mean of six sites by 0.1. Most hardly moved, and a few by 1 eV or more. Those starts moved HSE06's vertical levels by 0.4 eV, and formation energies in both HSE06 and r²SCAN by 0.2, apart from two sites in Si₃N₄. Where we compared them, HSE06's gaps of such cells lay from about 1.5 eV under measured ones (SiO₂ and AlN) to about 1 over (Nb₂O₅), so whether a level near an edge is in a real film's gap isn't settled.", "check_against_measurements": "In HSE06, eleven vertical levels in amorphous oxides were 0.9 eV from measured absorption, photoemission and detrapping energies (root mean square), which misses our bar of 0.6, though an absorption also has the attraction that these leave out. The error in a change was 1.2 eV, against 2.1 for predicting none. HSE06's thermodynamic levels in two silicate glasses failed against redox potentials in melts: under 80% of pairs were in order, and changes were worse than predicting none. A melt compensates each charge and these cells don't, and the errors follow the defect's charge, by about 1 eV for each unit.", "definitions": "A level is the Fermi level at which two relaxed charges are equal in energy, whatever barrier lies between them. A vertical level keeps the atoms of its first charge, and has no attraction between electron and hole. Each method's edges are its own highest filled and lowest empty levels of the same cell with nothing added. They can be tail states, and they and the film's own traps can lie on the miscoordinated atoms that a fast quench leaves. U is the level at which a charge gains an electron less that at which it loses one. It is given only at sites where every carrier is on or beside the defect, and the spin on the Ni changes in both steps with no bond between anions made or broken, so its mean needn't be the difference of the mean levels. A carrier counts as spread if under about half of it lies in a sphere of 15 atoms' volume. So small a cell can't hold a shallow, hydrogen-like state. A state with no unpaired electron is spin-restricted. Each method has its own state of each charge, which is the lowest that it found, except that one with a spread carrier has to be 0.7 eV lower to count, and one with a carrier trapped elsewhere 0.5 eV. Charges that weren't tried can be lower, as the film itself can trap further carriers. A bond is any contact within 0.45 Å of the covalent radii's sum that no third atom bridges at over 80°. Formation energies have the Fermi level at the method's own valence edge, and exchange atoms with fcc Ni and tetragonal In. They leave out what the glass itself gained, where undoing the defect shows a gain. If the Ni held all the change, its formal valence would be the charge plus 3. An atom's spin or share is that in its Voronoi cell.", "charges_tried": ["+1", "0", "−1", "−2"], "site": "2 of 6", "place_angstrom": [4.07, 0.59, 5.66], "bonds_of_the_In_that_was_there_in_r2scan": "O at 2.12, O at 2.15, O at 2.15, O at 2.19, O at 2.25, O at 2.25 Å", "the_host_cells_atoms_by_number_of_bonds_in_r2scan": {"In": {"5": 19, "6": 22, "7": 1}, "O": {"3": 18, "4": 45}}, "structure_before_relaxing_made_from_the_r2scan_host": {"lattice_angstrom": [[11.011, 0.068, -0.165], [0.068, 11.144, -0.133], [-0.165, -0.133, 11.095]], "positions_angstrom": {"In1": [7.03, -0.02, 6.07], "In2": [4.35, 1.04, 2.38], "In3": [1.5, 3.74, 6.11], "In4": [9.76, 1.9, 5.85], "In5": [2.06, 3.99, 1.46], "In6": [8.96, 6.76, 9.19], "In7": [4.43, 3.68, 4.16], "In8": [1.28, 1.37, 3.25], "In9": [10.32, 9.56, 10.02], "In10": [4.22, 0.92, 9.65], "In11": [7.34, 2.62, 3.41], "In12": [8.69, 1.76, 9.04], "In13": [-0.02, 4.13, 9.11], "In14": [7.25, 8.34, 1.1], "In15": [4.7, 8.83, 3.57], "In16": [3.18, 4.11, 9.5], "In17": [10.09, 4.4, 3.82], "In18": [7.63, 0.73, 0.72], "In19": [4.25, 5.98, 6.35], "In20": [1.49, 9.85, 4.96], "In21": [9.9, 9.94, 6.85], "In22": [6.92, 6.03, 3.45], "In23": [5.56, 6.45, 9.33], "In24": [1.92, 6.56, 4.07], "In25": [0.68, 6.75, 7.15], "In26": [6.13, 3.58, 0.26], "In27": [6.62, 7.95, 6.31], "In28": [1.81, 6.92, 10.54], "In29": [9.26, 10.92, 3.19], "In30": [5.74, 3.12, 7.5], "In31": [9.79, 3.22, 0.81], "In32": [9.64, 7.81, 4.27], "In33": [10.13, 6.5, 1.19], "In34": [7.06, 9.64, 9.37], "In35": [8.12, 4.97, 6.66], "In36": [1.24, 9.05, 1.87], "In37": [1.43, 0.95, 7.62], "In38": [1.14, 0.89, 10.77], "In39": [4.53, 5.98, 1.22], "In40": [3.15, 8.77, 7.74], "In41": [4.33, 9.76, 0.11], "O42": [5.11, 10.19, 2.05], "O43": [9.52, 5.24, 10.54], "O44": [8.65, 11.01, 9.92], "O45": [2.85, 0.16, 3.95], "O46": [2.54, 7.28, 6.13], "O47": [4.61, 4.86, 8.09], "O48": [2.59, 8.57, 3.64], "O49": [8.52, 7.2, 2.42], "O50": [8.08, 10.14, 1.71], "O51": [0.18, 7.49, 3.02], "O52": [2.35, 1.99, 9.32], "O53": [7.79, 3.33, 7.94], "O54": [5.53, 1.05, 7.16], "O55": [5.88, -0.08, 10.57], "O56": [8.72, 9.61, 4.87], "O57": [3.71, 6.19, 10.29], "O58": [3.35, 0.65, 0.51], "O59": [6.16, 1.99, 1.69], "O60": [5.39, 7.1, 4.83], "O61": [9.91, 8.45, 8.28], "O62": [7.83, 2.53, 10.87], "O63": [9.98, 5.62, 7.68], "O64": [8.27, 4.38, 2.69], "O65": [6.4, 5.63, 0.02], "O66": [8.12, 6.62, 5.2], "O67": [0.27, 2.66, 4.56], "O68": [1.69, 4.87, 7.91], "O69": [3.0, 2.7, 2.93], "O70": [0.55, 10.55, 0.57], "O71": [0.06, 2.7, 7.42], "O72": [5.48, 9.96, 5.2], "O73": [7.41, 9.51, 7.35], "O74": [1.59, 7.82, 8.71], "O75": [5.72, 7.46, 2.23], "O76": [2.99, 4.85, 5.04], "O77": [5.36, 1.8, 4.26], "O78": [8.74, 3.63, 5.21], "O79": [0.32, 10.54, 3.27], "O80": [2.81, 2.13, 6.41], "O81": [2.68, 5.85, 2.25], "O82": [4.92, 7.66, 7.63], "O83": [0.08, 0.13, 6.09], "O84": [0.31, 5.56, 5.18], "O85": [8.73, 0.65, 7.25], "O86": [5.87, 4.4, 5.75], "O87": [5.76, 8.32, 10.48], "O88": [10.94, 4.69, 1.92], "O89": [8.12, 1.07, 4.62], "O90": [10.43, 2.46, 10.0], "O91": [9.04, 1.66, 2.17], "O92": [0.21, 7.83, 0.25], "O93": [3.97, 3.93, 0.47], "O94": [3.68, 10.12, 9.2], "O95": [0.08, 8.41, 5.86], "O96": [0.82, 2.22, 1.38], "O97": [8.41, 8.28, 10.51], "O98": [1.36, 4.76, 10.62], "O99": [7.26, 6.47, 7.96], "O100": [0.39, 10.95, 8.88], "O101": [2.91, 8.42, 0.78], "O102": [5.14, 2.74, 9.5], "O103": [5.55, 4.65, 2.72], "O104": [2.72, 10.44, 6.56], "Ni105": [4.07, 0.59, 5.66]}}, "gap_in_hse06_ev": 2.09, "gap_in_r2scan_ev": 1.08, "levels": [{"charges": "+1/0", "above_valence_edge_in_hse06_ev": 0.94, "below_conduction_edge_in_hse06_ev": 1.15, "above_valence_edge_in_r2scan_ev": 0.82}, {"charges": "0/−1", "above_valence_edge_in_hse06_ev": 1.46, "below_conduction_edge_in_hse06_ev": 0.63, "above_valence_edge_in_r2scan_ev": 1.15}, {"charges": "−1/−2", "above_valence_edge_in_hse06_ev": null, "below_conduction_edge_in_hse06_ev": null, "notes_on_hse06": ["Here there is no value, as a carrier is spread over the cell at charge −2."]}], "vertical_levels": [{"from_charge": "+1", "to_charge": "0", "above_valence_edge_in_hse06_ev": 2.3, "below_conduction_edge_in_hse06_ev": -0.21, "notes_on_hse06": ["Here it lies within the conduction band."]}, {"from_charge": "0", "to_charge": "−1", "above_valence_edge_in_hse06_ev": 2.83, "below_conduction_edge_in_hse06_ev": -0.73, "notes_on_hse06": ["Here it lies within the conduction band."]}, {"from_charge": "−1", "to_charge": "0", "above_valence_edge_in_hse06_ev": 0.18, "below_conduction_edge_in_hse06_ev": 1.91}], "u_by_charge_in_hse06_ev": {"0": 0.52}, "states_in_hse06": [{"charge": "+1", "unpaired_electrons": 0, "carriers": "on or beside the defect", "lowest_of_the_charges_tried_at_fermi_levels": "below 0.94 eV", "formation_energy_in_r2scan_ev": 1.62, "correction_included_in_hse06_ev": 0.02, "bonds_of_the_added_Ni": "O at 1.85, O at 1.86, O at 1.88, O at 1.90, O at 1.95, O at 1.96 Å", "other_minima": [{"uncorrected_energy_over_this_in_hse06_ev": 0.08, "unpaired_electrons": 0}, {"uncorrected_energy_over_this_in_hse06_ev": 0.52, "unpaired_electrons": 2}], "unpaired_electrons_tried_in_either_method": [0, 2, 4], "starts": {"HSE06": 3, "r²SCAN": 16}, "largest_force_ev_per_angstrom": 0.032, "relaxed_positions_of_atoms_that_moved_over_0.15_angstrom": {"In1": [6.79, 0.13, 6.03], "In11": [7.55, 2.78, 3.27], "In17": [10.26, 4.42, 3.74], "In21": [9.72, 9.94, 6.74], "In22": [6.84, 6.17, 3.56], "In27": [6.7, 7.85, 6.45], "In39": [4.49, 6.15, 1.11], "O45": [2.84, 0.2, 4.2], "O54": [5.16, 1.06, 7.09], "O60": [5.44, 7.26, 4.9], "O61": [9.77, 8.58, 8.27], "O64": [8.7, 4.28, 2.33], "O72": [5.13, 10.28, 5.18], "O73": [7.23, 9.61, 7.3], "O77": [5.01, 1.59, 4.56], "O78": [8.77, 3.71, 5.07], "O80": [2.8, 1.98, 6.28], "O81": [2.93, 5.77, 2.43], "O88": [11.21, 4.79, 1.91], "O103": [6.03, 4.36, 3.07], "Ni105": [3.91, 0.61, 5.67]}}, {"charge": "0", "unpaired_electrons": 1, "carriers": "on or beside the defect", "lowest_of_the_charges_tried_at_fermi_levels": "above 0.94 eV and below 1.46 eV", "formation_energy_in_r2scan_ev": 2.44, "bonds_of_the_added_Ni": "O at 1.89, O at 1.90, O at 1.91, O at 1.92, O at 2.14 Å", "atoms_with_most_spin": [{"atom": "Ni105", "spin": 0.98}], "other_minima": [{"uncorrected_energy_over_this_in_hse06_ev": 0.07, "unpaired_electrons": 1}, {"uncorrected_energy_over_this_in_hse06_ev": 0.43, "unpaired_electrons": 3}], "unpaired_electrons_tried_in_either_method": [1, 3], "starts": {"HSE06": 3, "r²SCAN": 13}, "largest_force_ev_per_angstrom": 0.021, "relaxed_positions_of_atoms_that_moved_over_0.15_angstrom": {"In1": [6.86, 0.08, 6.04], "In21": [9.77, 9.9, 6.73], "In27": [6.7, 7.83, 6.42], "O45": [2.9, 0.23, 4.15], "O54": [5.26, 1.1, 7.02], "O60": [5.44, 7.25, 4.88], "O61": [9.79, 8.56, 8.28], "O64": [8.2, 4.39, 2.84], "O72": [5.22, 10.32, 5.1], "O73": [7.25, 9.57, 7.3], "O80": [2.84, 2.0, 6.3], "O100": [0.5, 10.97, 8.98]}}, {"charge": "−1", "unpaired_electrons": 2, "carriers": "on or beside the defect", "lowest_of_the_charges_tried_at_fermi_levels": "above 1.46 eV", "formation_energy_in_r2scan_ev": 3.59, "correction_included_in_hse06_ev": 0.17, "bonds_of_the_added_Ni": "O at 1.99, O at 2.04, O at 2.09, O at 2.10, O at 2.27 Å", "atoms_with_most_spin": [{"atom": "Ni105", "spin": 1.75}], "unpaired_electrons_tried_in_either_method": [0, 2], "starts": {"HSE06": 2, "r²SCAN": 11}, "largest_force_ev_per_angstrom": 0.021, "relaxed_positions_of_atoms_that_moved_over_0.15_angstrom": {"In1": [6.83, 0.1, 6.1], "In10": [4.3, 0.89, 9.5], "In21": [9.73, 9.9, 6.71], "In31": [9.85, 3.08, 0.83], "In38": [1.29, 0.88, 10.81], "O43": [9.56, 5.36, 10.42], "O54": [5.32, 1.08, 7.2], "O64": [8.18, 4.34, 2.8], "O72": [5.57, 9.82, 5.21], "O100": [0.55, 11.02, 9.0]}}, {"charge": "−2", "unpaired_electrons": 3, "carriers": "some spread over the cell", "bonds_of_the_added_Ni": "O at 2.00, O at 2.03, O at 2.08, O at 2.11, O at 2.26 Å", "atoms_with_most_spin": [{"atom": "Ni105", "spin": 1.75}], "other_minima": [{"uncorrected_energy_over_this_in_hse06_ev": 0.0, "unpaired_electrons": 1}], "unpaired_electrons_tried_in_either_method": [1, 3], "starts": {"HSE06": 4, "r²SCAN": 12}, "largest_force_ev_per_angstrom": 0.026, "relaxed_positions_of_atoms_that_moved_over_0.15_angstrom": {"In1": [6.83, 0.11, 6.1], "In10": [4.31, 0.89, 9.47], "In21": [9.72, 9.89, 6.7], "In31": [9.85, 3.08, 0.83], "In38": [1.3, 0.87, 10.81], "O43": [9.56, 5.35, 10.42], "O54": [5.31, 1.08, 7.22], "O72": [5.56, 9.83, 5.22], "O100": [0.56, 11.02, 8.99]}}]}